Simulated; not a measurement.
{"formula": "K4Si23", "space_group": "Pm-3n", "property": "relaxed structure and ground state", "method": {"name": "r²SCAN+D3", "program": "dft", "in_general": "The crystal is relaxed with density functional theory in a plane-wave PAW code, using r²SCAN+D3, with spin. That is r²SCAN, a meta-GGA functional, with the D3(BJ) correction for dispersion forces. DFT starts from a learned potential's guess (PET-MAD or PET-OMat) where that lies near the starting structure, and from the starting structure too where the guess goes far. A few collinear magnetic orders are tried wherever a moment survives, and the relaxation keeps the starting symmetry unless such an order lowers it. All this is at 0 K, for perfectly ordered crystals, without zero-point energy, spin–orbit coupling or a Hubbard U. D3 adds an attraction between pairs of atoms, whose strength goes by their elements and their numbers of neighbours. It is used with Becke–Johnson damping and without its three-body term. D4 has one, but its pair terms differ too, since they depend on charges and have other fitted numbers. In the binding between layers, chains or molecules, that difference outweighed the triples in about half of 38 crystals that we compared. For some elements the pairs' strength can change abruptly with the number of neighbours, which put steps of up to 75 meV per atom in the energies of their measured crystals as we scaled the cells. Such steps turned up with Cr, Mn, Fe, Co, Ni, Ge, Mo, Tc, Ru, Pd, In, Sn, W, Re, Tl and Pb, though seldom with some of them."}, "values": {"volume_Å3_per_atom": 19.9, "density_g_per_cm3": 2.48, "formation_energy_eV_per_atom": -0.049, "band_gap_eV": 0.0, "magnetic_order": "none"}, "structure": {"cell": {"a": 10.243}, "sites": [["K", "2a", 0, 0, 0], ["K", "6c", 0.25, 0, 0.5], ["Si", "6d", 0.25, 0.5, 0], ["Si", "16i", 0.1848, 0.1848, 0.1848], ["Si", "24k", 0, 0.1183, 0.3069]], "relaxed_in": "r²SCAN+D3", "starting_structure": "a calculated one from the Materials Project", "before_relaxation": {"space_group": "Pm-3n", "cell": {"a": 10.285}, "sites": [["K", "2a", 0, 0, 0], ["K", "6c", 0.25, 0, 0.5], ["Si", "6d", 0.25, 0.5, 0], ["Si", "16i", 0.185, 0.185, 0.185], ["Si", "24k", 0, 0.1184, 0.3066]]}}, "notes_on_the_results": {"notes": ["Relaxed K₄Si₂₃: space group Pm-3n, 54 atoms in the primitive cell, 19.90 Å³ per atom, 2.48 g/cm³", "Neighbours: K1 has 20 Si (8 at 3.28 and 12 at 3.37 Å). K2 has 24 Si at 3.46 to 3.95 Å. Si1 has 4 Si at 2.39 Å and 4 K at 3.62 Å. Si2 has 4 Si (1 at 2.31 and 3 at 2.37 Å) and 4 K (1 at 3.28 and 3 at 3.80 Å) [12 more Si at 3.79 to 3.85 Å]. Si3 has 4 Si (2 at 2.37, 1 at 2.39 and 1 at 2.42 Å) and 4 K (1 at 3.37, 2 at 3.46 and 1 at 3.95 Å) [10 more Si at 3.81 to 3.89 Å].", "Formation energy: −0.049 eV per atom, from bcc K (space group Im-3m) and Si (space group Fd-3m).", "Magnetism: no moments survive from a start with parallel spins.", "Band gap (r²SCAN+D3): none, so it is a metal. Its Fermi level lies about 0.7 eV above a gap of about 1.3 eV, with 8 electrons between them for every 54 atoms. The density of states at the Fermi level, averaged over about 0.1 eV, is 0.36 per eV per atom."]}, "run_times": {"this_calculation": ["The learned potential PET-MAD, first guess at the structure, which DFT may not use (54 atoms): 16 s on 4 vCPUs (Intel Xeon).", "r²SCAN+D3 single point, 4 runs (54 atoms): from 8 s (32 k-points, light settings) to 14 s (5×5×5 k-mesh) on 16 vCPUs (Intel Xeon), summing to 49 s.", "r²SCAN+D3 relaxation (54 atoms, 54 k-points, 5 steps): 19 s on 16 vCPUs (Intel Xeon).", "r²SCAN+D3 single point with band energies, 2 runs (54 atoms, 54 k-points, bands at 19 k-points): 26 to 58 s each on 16 vCPUs (Intel Xeon).", "s-dftd3, D3 dispersion energies at several volumes (54 atoms): 2 s on 4 vCPUs (Intel Xeon).", "Together these used 42 vCPU-minutes."]}}